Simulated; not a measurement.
{"formula": "C15H10Cl2N4O2", "space_group": "P-1", "property": "relaxed structure and formation energy", "method": {"name": "r²SCAN+rVV10", "program": "dft", "known_error": "On molecular and organic crystals with hydrogen in our tests, none with a Hubbard U, it put 14 formation energies 0.1 eV per atom below their measured enthalpies, and made volumes 5% too small, on average. Its competing phases and elements may have used any of our builds. Put on one zero, their energies agreed within 0.13 meV per atom in nine of ten, but about one magnetic run in fifty ended in another state."}, "notes": ["The hull is built from a list of measured and predicted phases of these elements, in the same method. Most of those were relaxed by a learned potential and then loosely by DFT, which in a few left the potential's cell as it was.", "The formation energy leaves out zero-point energy, which matters with so much hydrogen.", "The cohesive energy is relative to free atoms, and not to free molecules.", "An organic compound can lie far above the hull and still keep, since its bonds change only over high barriers.", "The groups are judged by their atoms' distances, and leave out bonds to metals.", "A label such as C1 counts that element's sites, in the structure's order.", "The formation energy is relative to graphite, H₂ molecules, O₂ molecules, N₂ molecules and Cl₂ molecules.", "Our list of phases has no other structure of this formula, so none was compared.", "In a crystal of molecules, the gap in r²SCAN+rVV10 was typically 35 to 45% narrower than by G₀W₀ in our tests."], "structure": {"cell": {"a": 6.793, "b": 7.708, "c": 14.227, "alpha": 101.37, "beta": 101.31, "gamma": 91.09}, "sites": [["C", "2i", 0.042, 0.1622, 0.1164], ["C", "2i", 0.1773, 0.1986, 0.2067], ["C", "2i", 0.1901, 0.2236, 0.3782], ["C", "2i", 0.2107, 0.4065, 0.4056], ["C", "2i", 0.2159, 0.1144, 0.4459], ["C", "2i", 0.2578, 0.4856, 0.505], ["C", "2i", 0.262, 0.1965, 0.544], ["C", "2i", 0.2665, 0.2963, 0.0495], ["C", "2i", 0.2751, 0.683, 0.5362], ["C", "2i", 0.2827, 0.3794, 0.5745], ["C", "2i", 0.3008, 0.7711, 0.209], ["C", "2i", 0.3477, 0.0622, 0.7753], ["C", "2i", 0.352, 0.822, 0.128], ["C", "2i", 0.3987, 0.325, 0.1397], ["C", "2i", 0.4019, 0.1219, 0.6966], ["H", "2i", 0.1021, 0.9089, 0.8925], ["H", "2i", 0.1278, 0.7372, 0.5198], ["H", "2i", 0.189, 0.4886, 0.3512], ["H", "2i", 0.1968, 0.9717, 0.4229], ["H", "2i", 0.2031, -0.0083, 0.7652], ["H", "2i", 0.2489, 0.7957, 0.0576], ["H", "2i", 0.3049, 0.3383, 0.9868], ["H", "2i", 0.3176, 0.4402, 0.6516], ["H", "2i", 0.3355, 0.724, 0.6145], ["H", "2i", 0.3732, 0.7413, 0.4969], ["O", "2i", 0.1226, 0.1378, 0.2811], ["O", "2i", 0.2682, 0.0866, 0.6109], ["N", "2i", 0.0878, 0.2129, 0.0393], ["N", "2i", 0.3567, 0.2795, 0.2183], ["N", "2i", 0.4208, 0.7963, 0.2959], ["N", "2i", 0.4701, 0.0923, 0.8623], ["Cl", "2i", 0.0629, 0.6709, 0.1978], ["Cl", "2i", 0.3625, 0.5769, 0.85]], "relaxed_in": "r²SCAN+rVV10", "before_relaxation": {"source": "a measured one from the Crystallography Open Database", "space_group": "P-1", "cell": {"a": 6.93, "b": 7.917, "c": 14.365, "alpha": 101.34, "beta": 101.8, "gamma": 92.39}, "sites": [["C", "2i", 0.0394, 0.166, 0.1171], ["C", "2i", 0.1759, 0.2002, 0.2065], ["C", "2i", 0.1867, 0.2272, 0.3769], ["C", "2i", 0.2065, 0.4054, 0.4036], ["C", "2i", 0.2135, 0.122, 0.4435], ["C", "2i", 0.2559, 0.484, 0.5023], ["C", "2i", 0.2611, 0.203, 0.5408], ["C", "2i", 0.2652, 0.2908, 0.0511], ["C", "2i", 0.2737, 0.6778, 0.5334], ["C", "2i", 0.2823, 0.3808, 0.5711], ["C", "2i", 0.3012, 0.7689, 0.2142], ["C", "2i", 0.3482, 0.0719, 0.7698], ["C", "2i", 0.3514, 0.8199, 0.1351], ["C", "2i", 0.3955, 0.3209, 0.1402], ["C", "2i", 0.4042, 0.1293, 0.6923], ["H", "2i", 0.0875, 0.8901, 0.8882], ["H", "2i", 0.1413, 0.7194, 0.5257], ["H", "2i", 0.187, 0.4737, 0.3555], ["H", "2i", 0.2, 0.9996, 0.4236], ["H", "2i", 0.221, 0.0137, 0.7606], ["H", "2i", 0.2595, 0.7965, 0.0743], ["H", "2i", 0.3031, 0.3266, 0.9976], ["H", "2i", 0.3148, 0.4323, 0.6385], ["H", "2i", 0.3433, 0.7119, 0.6017], ["H", "2i", 0.3481, 0.7283, 0.4929], ["O", "2i", 0.1181, 0.1409, 0.2797], ["O", "2i", 0.2679, 0.0937, 0.6068], ["N", "2i", 0.086, 0.2114, 0.04], ["N", "2i", 0.3535, 0.2778, 0.2189], ["N", "2i", 0.4214, 0.792, 0.3011], ["N", "2i", 0.4719, 0.0984, 0.8563], ["Cl", "2i", 0.0665, 0.6698, 0.2025], ["Cl", "2i", 0.3703, 0.5805, 0.8485]]}}, "values": {"formation_energy_eV_per_atom": -0.074, "energy_above_hull_meV_per_atom": 355, "cohesive_energy_eV_per_atom": 5.12, "band_gap_eV": 2.79, "gap_is_direct": true, "least_direct_gap_eV": 2.79, "density_g_per_cm3": 1.62, "volume_Å3_per_atom": 10.83, "magnetic_order": "none", "covalent_groups_of_non_metals_per_formula_unit": {"C15H10Cl2N4O2": 1}, "dimensions_of_bonding": 0, "is_polar": false, "nearest_neighbours_Å": {"C–H": 1.08, "C–N": 1.32, "C–O": 1.35, "C–C": 1.38, "C–Cl": 1.74}, "neighbours": {"C1, C8, C12 and C13": "1 H at 1.08 Å, 1 N at 1.32 to 1.34 Å and 1 C at 1.39 to 1.40 Å (N–C–C 119 to 121°)", "C2 and C15": "1 N at 1.32 Å, 1 O at 1.35 Å and 1 C at 1.40 Å", "C3 and C7": "2 C at 1.38 to 1.39 Å and 1 O at 1.39 Å", "C4, C5 and C10": "1 H at 1.08 Å and 2 C at 1.38 to 1.40 Å (C–C–C 117 to 120°)", "C6": "3 C (1 at 1.39, 1 at 1.40 and 1 at 1.49 Å)", "C9": "3 H at 1.09 Å and 1 C at 1.49 Å", "C11 and C14": "1 N at 1.32 Å, 1 C at 1.39 Å (N–C–C 124°) and 1 Cl at 1.74 Å", "H1, H2, H3, H4, H5, H6, H7, H8, H9 and H10": "1 C at 1.08 to 1.09 Å", "O1 and O2": "2 C at 1.35 to 1.39 Å (121 to 122° apart)", "N1, N2, N3 and N4": "2 C at 1.32 to 1.34 Å (116 to 118° apart)", "Cl1 and Cl2": "1 C at 1.74 Å"}, "lowest_mixture_of_other_formulas": [{"formula": "C", "share_of_atoms": 0.394}, {"formula": "NH4Cl", "space_group": "P-43m", "share_of_atoms": 0.364, "formation_energy_eV_per_atom": -0.706, "structure_is_from": "the Materials Project"}, {"formula": "C3H3O3N3", "space_group": "C2/c", "share_of_atoms": 0.242, "formation_energy_eV_per_atom": -0.711, "structure_is_from": "the Materials Project"}], "energy_above_that_mixture_meV_per_atom": 355}, "measured": ["Measured at 191 K: a = 6.930 Å, b = 7.917 Å, c = 14.365 Å, α = 101.34°, β = 101.80° and γ = 92.39° (Wackerly et al., Macromolecules, 2009; COD 1516447). The relaxed volume is 5.2% smaller. In the measured cell, the relaxed fractional coordinates put every atom but H within 0.13 Å of its measured place, and every H within 0.24 Å. A measured place of H is often rough, above all where it was found with X-rays, which hardly see H and put it too near the atom that it is bonded to."], "notes_on_the_results": {"notes": ["DFT reaches this structure both by itself and after a learned potential has taken the relaxation's first steps. No distortion of lower symmetry was looked for, except any that an order of spins or orbitals brings, so the crystal may be unstable against one.", "Its volume ends 5% smaller than in the measured structure from which it began. The calculation leaves out thermal and zero-point expansion.", "The strongest bonds, judged by their lengths, form separate C₁₅H₁₀O₂N₄Cl₂ groups, and the shortest contact between those is H–H at 2.26 Å. Between atoms other than H it is C–O at 3.09 Å.", "No moments survive from a start with parallel spins.", "The band gap is direct, at the zone-boundary point k = (0, 0.5, −0.5). The conduction bands are as low at a point near k = (0.08, 0.24, −0.28), to within 0.01 eV. Here k is in the reciprocal axes of the conventional cell."]}, "run_times": {"relaxation_and_ground_state": ["The learned potential PET-MAD, first guess at the structure, which DFT may not use (66 atoms): 31 s on 4 vCPUs (Intel Xeon).", "r²SCAN+rVV10 single point, 2 runs (66 atoms, 18 k-points, spin-polarised): 37 to 42 s each on 16 vCPUs (Intel Xeon).", "r²SCAN+rVV10 relaxation, 4 runs (66 atoms): from 10 s (18 k-points, 2 steps) to 51 s (72 k-points, 2 steps) on 16 vCPUs, summing to 1.8 min.", "r²SCAN+rVV10 single point with band energies, 2 runs (66 atoms, 18 k-points): 25 s (bands at 32 k-points) and 75 s (bands at 96 k-points) on 16 vCPUs (Intel Xeon).", "Together these used 78 vCPU-minutes."]}}